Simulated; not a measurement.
{"formula": "Cs6Au2HCl3", "space_group": "C2/m", "property": "orbital make-up of the electronic states", "method": {"name": "r²SCAN+rVV10, with Löwdin's projections of the states", "program": "our DFT code", "known_error": "In our tests on 61 crystals, our DFT code and VASP agreed within 0.05 eV on a centre and 1 point on a share nine times in ten, but another choice of orbitals often changes a share by 10 to 60% of itself, and typically moves a centre by 0.1 eV, or by 0.3 for an early metal's d and 0.7 for a metal's p."}, "notes": ["Our DFT code projects the states on free atoms' orbitals, made orthogonal by Löwdin's method, and our own script averages over energy, so counts and shares are approximate.", "A shell's centre is the mean energy of the middle 80% of its filled states, over all its element's atoms, and its marks are the means around their 10% and 90% points. Its count includes its share of the bonds, so a formally empty shell has one too.", "Energies are from the valence-band top, and states are counted down to −12 eV, or −17 for Cs 5p and Cl 3p. A shell may have gaps between its marks, so its centre is a mean and needn't be a level. Weight in a distant band can pull a mark far out, and the centre too.", "The shares of the highest filled and the lowest empty state are means over any states that are degenerate with them. Those within 0.3 eV can differ, since a flatter band nearby can outweigh that state.", "The empty d shell of Cs isn't projected on, so the other atoms' shares take in part of that weight.", "These states are calculated without spin–orbit coupling, which would split Au 5d and Cs 5p.", "The remaining notes are on the crystal's structure and ground state.", "In our tests on compounds of Rh, Ir, Pd, Pt or Au with oxygen or a halogen, the gap in r²SCAN+rVV10 was typically 30 to 50% narrower than HSE06's, which may itself be too wide."], "caution": "Some of these results are doubtful; see the notes after them.", "structure": {"cell": {"a": 8.466, "b": 14.643, "c": 8.505, "beta": 109.44}, "sites": [["Cs", "4i", 0.2281, 0, 0.748], ["Cs", "8j", 0.24, 0.1573, 0.2497], ["Au", "4g", 0, 0.3351, 0], ["H", "2a", 0, 0, 0], ["Cl", "2d", 0, 0.5, 0.5], ["Cl", "4h", 0, 0.1736, 0.5]], "relaxed_in": "r²SCAN+rVV10", "starting_structure": "a calculated one from the Alexandria database"}, "values": {"filled_shells": {"Cs 5p": {"electrons_per_atom": 6.0, "centre_eV": -8.03, "lower_mark_eV": -8.3, "upper_mark_eV": -7.9}, "Au 5d": {"electrons_per_atom": 10.0, "centre_eV": -1.89, "lower_mark_eV": -2.0, "upper_mark_eV": -1.8}, "H 1s": {"electrons_per_atom": 1.6, "centre_eV": -0.04, "lower_mark_eV": -0.1, "upper_mark_eV": 0.0}, "Cl 3p": {"electrons_per_atom": 5.8, "centre_eV": -2.46, "lower_mark_eV": -2.6, "upper_mark_eV": -2.3}}, "shares_within_0.3_eV_of_the_valence_band_top_percent": {"H 1s": 78, "Cl 3p": 1, "the rest": 21}, "shares_within_0.3_eV_of_the_conduction_band_bottom_percent": {"H 1s": 2, "Cl 3p": 2, "the rest": 96}, "shares_of_the_highest_filled_state_percent": {"H 1s": 81, "Cl 3p": 1, "the rest": 18}, "shares_of_the_lowest_empty_state_percent": {"the rest": 100}}, "ground_state": {"method": "r²SCAN+rVV10", "program": "our DFT code", "energy_above_hull_meV_per_atom": 70, "magnetic_order": "none"}, "notes_on_the_results": {"notes": ["The highest energy at which Cs 5p holds most of the states is −7.81 eV, and the next band begins 5.10 eV above that.", "The rest of the states lies in shells that aren't named, such as most elements' outer s, or in no orbital, as between the atoms. At the conduction-band bottom it is so large that the named shells are a poor description. Most metals' empty p shells aren't projected on, so their neighbours' counts and shares take in part of that weight."]}, "run_times": {"this_property": ["Our DFT code, r²SCAN+rVV10 single point with density of states (12 atoms, 48 k-points, 448-point k-mesh for the density of states): 40 s on 16 vCPUs (Intel Xeon)."]}}